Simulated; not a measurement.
{"formula": "Nd4O4Se3", "space_group": "Amm2", "property": "electric field gradients and quadrupole couplings", "method": {"name": "r²SCAN", "program": "our DFT code", "known_error": "In our tests on 74 crystals, 83 quadrupole couplings of various elements lay typically 10% from the measured ones, and within 25% four times in five, though small ones can be far off."}, "notes": ["The gradients are for atoms at rest. Vzz is the tensor's principal value of largest size. A coupling is the size of eQVzz/h, for the isotope's tabulated quadrupole moment Q (Stone, IAEA, INDC(NDS)-0833, 2021). A site's number counts its element's sites in the structure's order.", "Any hyperfine field from the 4f moments of Nd is left out.", "The remaining notes are on the crystal's structure and ground state.", "Nd is calculated as trivalent, with its 4f electrons held in the core, so their moment and levels are left out. Its PAW file is pslibrary's, regenerated with an added f projector that was set by agreement with VASP.", "The gap in r²SCAN is typically 20 to 30% too narrow, by our tests."], "structure": {"cell": {"a": 8.494, "b": 4.016, "c": 12.955}, "sites": [["Nd", "2a", 0, 0, 0], ["Nd", "2b", 0.5, 0, 0.017], ["Nd", "4c", 0.2367, 0, 0.6827], ["O", "2a", 0, 0, 0.5875], ["O", "2b", 0.5, 0, 0.6151], ["O", "4c", 0.244, 0, 0.087], ["Se", "2a", 0, 0, 0.3112], ["Se", "4c", 0.3541, 0, 0.3551]], "relaxed_in": "r²SCAN", "starting_structure": "a measured one from the Crystallography Open Database"}, "values": {"sites": {"Nd1": {"Vzz_1e21_V_per_m2": null}, "Nd2": {"Vzz_1e21_V_per_m2": null}, "Nd3": {"Vzz_1e21_V_per_m2": null}, "O1": {"Vzz_1e21_V_per_m2": -1.1, "asymmetry": 0.1, "Vzz_axis": "along b", "isotope": "17O", "quadrupole_coupling_size_MHz": 0.68, "highest_NQR_line_MHz": 0.204}, "O2": {"Vzz_1e21_V_per_m2": 0.5, "asymmetry": 0.4, "Vzz_axis": "along c", "isotope": "17O", "quadrupole_coupling_size_MHz": 0.309, "highest_NQR_line_MHz": 0.09}, "O3": {"Vzz_1e21_V_per_m2": 0.42, "asymmetry": 0.7, "Vzz_axis": "at 48° to its shortest bond (to Nd)", "isotope": "17O", "quadrupole_coupling_size_MHz": 0.261, "highest_NQR_line_MHz": 0.073}, "Se1": {"Vzz_1e21_V_per_m2": 10.0, "asymmetry": 0.52}, "Se2": {"Vzz_1e21_V_per_m2": 49.5, "asymmetry": 0.03}}}, "ground_state": {"method": "r²SCAN", "program": "our DFT code", "energy_above_hull_meV_per_atom": 0, "magnetic_order_without_4f_moments": "none"}, "notes_on_the_results": {"notes": ["In 10²¹ V/m², Vzz comes out as −12.9 (asymmetry 0.19) at Nd1, +12.8 (asymmetry 0.69) at Nd2 and +10.7 (asymmetry 0.05) at Nd3. That isn't given as a value, since the 4f electrons are frozen as a round shell, which leaves out their own gradient.", "By Löwdin's projections, O1's p orbital along the axis of Vzz holds 1.66 electrons, and the two across it 1.65 each on average; O2's p orbital along the axis of Vzz holds 1.67 electrons, and the two across it 1.66 each on average; O3's p orbital along the axis of Vzz holds 1.67 electrons, and the two across it 1.65 each on average. These counts move charge from anions to cations, so they compare only between sites with like neighbours, and to about 0.03 electron. In our tests an imbalance of under 0.2 electron followed the gradient poorly."]}, "run_times": {"this_property": ["Our DFT code, r²SCAN single point with electric field gradients (11 atoms, 162 k-points): 22 s on 4 vCPUs (AMD EPYC).", "Our DFT code, r²SCAN single point (11 atoms, 162 k-points): 33 s on 4 vCPUs (AMD EPYC).", "Together these used 3.7 vCPU-minutes."]}}